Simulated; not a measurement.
{"formula": "KCuF3", "space_group": "I4/mcm", "property": "the optical frequencies, with the atoms that move in each", "method": {"name": "lattice dynamics at Γ, starting from the crystal as relaxed in vdW-DF2", "program": "VASP 6.6.1", "run_in": "vdW-DF2", "as_run": ["VASP calculated the vibrations at Γ from displacements in vdW-DF2, for the relaxed crystal, in its magnetic order."], "in_general": "The harmonic frequencies at the zone centre of the primitive cell are calculated in the ground state's own method and magnetic order, for a metal or an insulator. They leave out the longitudinal shift, anharmonicity and the rest of the zone, so they can't show that a crystal is stable. Against 15 or more crystals' measurements, r²SCAN's and HSE06's highest frequency was typically 2 or 3% off, more if soft. Our DFT code gives the force constants, or VASP the forces on displaced atoms, from which our own scripts take them. The scripts impose the crystal's symmetry and the acoustic sum rule, and find the modes."}, "notes": ["VASP calculated the vibrations at Γ from displacements in vdW-DF2, for the relaxed crystal, in its magnetic order."], "caution": "Some of these results are doubtful; see the notes after them.", "structure": {"cell": {"a": 5.993, "c": 8.047}, "sites": [["K", "4a", 0, 0, 0.25], ["Cu", "4d", 0, 0.5, 0], ["F", "4b", 0, 0.5, 0.25], ["F", "8h", 0.2294, 0.7294, 0]], "relaxed_in": "vdW-DF2", "starting_structure": "a measured one from the Crystallography Open Database"}, "values": {"lowest_optical_vibration_at_Γ_in_cm⁻¹": -16, "highest_vibration_at_Γ_without_the_longitudinal_shift_in_cm⁻¹": 440}, "notes_on_the_results": {"notes": ["Optical vibrations at Γ in cm⁻¹, each with the element that has the largest share of its kinetic energy: 16i (×2, 99% F), 39 (100% F), 114 (×2, 73% K), 116 (76% K), 117 (×2, 99% K), 127 (100% K), 149 (×2, 77% F), 163 (92% F), 180 (×2, 65% Cu), 204 (100% F), 218 (68% F), 219 (×2, 64% F), 230 (×2, 100% F), 255 (100% F), 263 (92% Cu), 280 (100% F), 428 (100% F), 434 (85% F), 440 (×2, 71% F). In a polar crystal these are the transverse frequencies.", "The lowest frequency is too near zero to tell whether the crystal would distort, since for such a vibration a real one under 29 cm⁻¹ can't be told from an imaginary one.", "By site, the lowest vibration's kinetic energy is 55% F1 and 44% F2.", "With an imaginary vibration, no element's frequency in step with its copies is given, nor the root mean square of all."], "on_the_method": {"caveats": ["The lowest frequency is too near zero to tell whether the crystal would distort, since for such a vibration a real one under 29 cm⁻¹ can't be told from an imaginary one."]}}, "run_times": {"this_calculation": ["VASP, vdW-DF2 forces in one displaced cell for Γ phonons, 32 runs (20 atoms, spin-polarised): from 5.2 min (150 k-points) to 66 min (490 k-points) on 16 vCPUs, summing to 11 h."]}}